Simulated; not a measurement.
{"formula": "Al4C2.875Si0.125", "space_group": "R-3m", "property": "random alloy", "of": {"alloy": "Al4(C1-xSix)3", "x": 0.042}, "method": {"name": "r²SCAN on a special quasirandom cell of 56 atoms, at 0 K and without the entropy of mixing; the gap is HSE06's without spin–orbit coupling, from that cell's highest filled level to its lowest empty one", "program": "The DFT code, and icet 4.0 for the arrangement", "known_error": "In our tests on 150 semiconductors to which it gave 1 to 4 eV, HSE06 missed the measured gap by 0.3 eV on average, and was up to about 1 eV too narrow in ionic ones."}, "notes": ["The gap is that of one small arrangement, whose outermost levels may lie on a few atoms, so it can differ in a larger cell.", "In our tests two codes' mixing energies differed by up to 1.3 meV per atom, which here would be 0.08 eV in the interaction parameter.", "Neither end member was found to have moments, and the cell was calculated without spin.", "The cell holds a single Si atom, so it shows an isolated impurity and no clusters.", "The distances are means over each shared site's 5 or 6 nearest atoms.", "Si could take 2 kinds of site, and which it prefers wasn't sought."], "structure": {"cell": {"a": 3.366, "c": 25.289}, "sites": [["Al", "6c", 0, 0, 0.1302], ["Al", "6c", 0, 0, 0.2941], [{"C": 0.958, "Si": 0.042}, "3a", 0, 0, 0], [{"C": 0.958, "Si": 0.042}, "6c", 0, 0, 0.2173]], "relaxed_in": "r²SCAN", "starting_structure": "one between the relaxed Al4C3 and Al4Si3, both begun in the structure of Al4C3, which is a measured one from the Crystallography Open Database"}, "values": {"band_gap_eV": 1.48, "mixing_energy_meV_per_atom": 62.7, "interaction_parameter_eV_per_shared_site": 3.664, "formation_energy_eV_per_atom": -0.14, "density_g_per_cm3": 2.93, "volume_Å3_per_atom": 11.82, "volume_above_vegards_law_percent": 0.3, "mean_nearest_neighbour_distances_Å": {"Al–C": 2.07, "Al–Si": 2.27}}, "ground_state": {"method": "r²SCAN", "program": "dft", "energy_above_hull_meV_per_atom": 73}, "notes_on_the_results": {"notes": ["By a learned potential, Al4Si3 would distort in this structure and gain 8 meV per atom. Its energy and volume leave that out, while the alloy's cell was free to distort, so the mixing energy may be too low, and the departure from Vegard's law may be the distortion's.", "Among measured and predicted phases the hull is of Al4C3 (R-3m), Al and SiC (P6_3mc), and lies 10 meV per atom below the end members in this structure, from which the mixing energy is taken.", "The structure is the supercell's average, in Al4C3's symmetry, and the atoms lie up to 0.40 Å from its sites. A learned potential took the relaxation's first steps, and DFT finished it.", "The formation energy is relative to fcc Al, graphite and diamond Si."]}, "run_times": {"this_property": ["r²SCAN single point, 2 runs (7 atoms): 3 s (121 k-points, spin-polarised) and 3 s (578 k-points) on 4 vCPUs (AMD EPYC).", "r²SCAN relaxation (7 atoms, 121 k-points, 5 steps): 3 s on 4 vCPUs (AMD EPYC).", "r²SCAN single point with band energies, 2 runs (7 atoms, 121 k-points): 3 s (bands at 95 k-points) and 9 s (bands at 22 k-points) on 4 vCPUs.", "The learned potential PET-MAD, first guess at the structure, which DFT may not use (7 atoms): 16 s on 4 vCPUs (AMD EPYC).", "r²SCAN single point, 5 runs (7 atoms): from 6 s (100 k-points, spin-polarised) to 9 s (338 k-points, spin-polarised, light settings) on 4 vCPUs (AMD EPYC), summing to 38 s.", "r²SCAN single point (56 atoms, 150 k-points): 71 s on 16 vCPUs (AMD EPYC).", "r²SCAN relaxation, 3 runs: from 6 s (7 atoms, 338 k-points, 6 steps) to 55 s (56 atoms, 72 k-points, 4 steps) on 16 vCPUs (AMD EPYC), summing to 68 s.", "r²SCAN relaxation, 2 runs (7 atoms): 6 s (98 k-points, 3 steps) and 10 s (121 k-points, 7 steps) on 4 vCPUs (AMD EPYC).", "r²SCAN single point with band energies, 3 runs: from 7 s (7 atoms, 392 k-points, bands at 180 k-points) to 59 s (56 atoms, 3×3×3 k-mesh, bands at 76 k-points) on 16 vCPUs (AMD EPYC), summing to 2.0 min.", "The learned potential PET-MAD, relaxations of the shaken end members, with the choice of their supercell (56 atoms): 84 s on 4 vCPUs (AMD EPYC).", "icet and the learned potential PET-MAD, search for a special quasirandom structure, and its relaxation to start DFT from (56 atoms): 42 s on 4 vCPUs (AMD EPYC).", "HSE06 single point with band energies (56 atoms, 18 k-points, bands at 3 k-points): 46 s on 32 vCPUs (AMD EPYC).", "Together these used 1.8 vCPU-hours.", "Its runs, timed or not, include those on its pure end members."]}}